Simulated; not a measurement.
{"formula": "CdBeTe2", "space_group": "I-42d", "property": "doping limits", "method": {"name": "r²SCAN+rVV10 supercells of the charged native defects, at one k-point, corrected for their size, and set against HSE06's band edges", "program": "VASP 6.6.1, with our DFT code for the band edges and the permittivity, and pydefect 0.10.1 for the correction", "known_error": "Where two crystals' limits differed by 0.75 eV or more, the one with the lower value had reached the higher measured carrier density in 26 of 26 p-type pairs, mostly against three oxides, and 36 of 47 n-type ones, and in wide gaps the limits can be too hopeful by 0.7 eV or more."}, "notes": ["The limits are from vacancies of Cd, Be and Te; interstitial Cd, Be and Te; the antisites Te on Cd, Te on Be, Cd on Te and Be on Te. Net charges are in brackets, with any spin. With its electrons paired, each is taken at its usual charges, or, if it has none, at growing charges of both signs, up to one that is too great for it, and beyond 4 only as far as its ions' full charges lead. Unpaired electrons are tried where one of those states has a level for them. A listed state needn't be the defect's stable one anywhere in the gap, and at a high charge may include carriers that the host traps beside it. The supercell has 48 atoms, and its images lie 11.4 Å apart. There, at one mean-value k-point, away from Γ, VASP relaxed 52 defect structures with PBEsol, and then, with r²SCAN+rVV10, each defect's best at each charge that it held. A relaxation stops, often at its first step in the second functional, once it is predicted to gain under 4 meV more in the first or 8 meV in the second, and that gain is counted. One that runs out of steps may have up to 50 meV left. The size correction (after Kumagai and Oba) uses a static permittivity of 9.6 to 10.0 by axis.", "A limit is the Fermi level at which the first of these native defects costs nothing, and says nothing of whether a dopant dissolves or is shallow.", "The remaining notes are on the crystal's structure and ground state.", "The gap in r²SCAN+rVV10 is typically 20 to 30% too narrow, by our tests.", "With spin–orbit coupling a gap in r²SCAN+rVV10 is usually too narrow, so it needn't be nearer the real one than the gap without."], "caution": "Some of these results are doubtful; see the notes after them.", "values": {"host_band_gap_eV": 2.73, "p_type_limit_above_valence_band_eV": -0.61, "n_type_limit_below_conduction_band_eV": 0.87, "growth_for_these_limits": "the best for each doping"}, "structure": {"cell": {"a": 6.141, "c": 11.774}, "sites": [["Cd", "4a", 0, 0, 0], ["Be", "4b", 0, 0, 0.5], ["Te", "8d", 0.3002, 0.25, 0.125]], "relaxed_in": "r²SCAN+rVV10", "starting_structure": "a calculated one from the Alexandria database"}, "ground_state": {"method": "r²SCAN+rVV10", "program": "our DFT code", "energy_above_hull_meV_per_atom": 18, "magnetic_order": "none"}, "notes_on_the_results": {"notes": ["Aligned by the mean electrostatic potential, HSE06's valence-band top lies 0.25 eV below r²SCAN+rVV10's, and its conduction-band bottom 0.19 eV above r²SCAN+rVV10's, whose gap is 2.29 eV with the supercell's settings. These values leave out spin–orbit coupling, which narrows the ground state's gap by 0.26 eV. The chemical potentials are bounded by the crystal's competing phases, calculated in our DFT code with r²SCAN+rVV10 at 0 K. Any lower form of its own formula is ignored. These energies put the crystal 18 meV per atom above its competing phases of other formulas, which is within the functional's error, so it is taken as level with them, which narrows the chemical potentials' range or fixes them.", "p-type limit: −0.61 eV, counted from the valence-band top into the gap, and so inside the band. Only with the Fermi level there would interstitial Be (2+) and Te on Cd (2+) cost nothing. This is with chemical potentials, counted from the elements at 0 K, of −0.87 eV for Cd, −0.76 eV for Be and −0.16 eV for Te, in equilibrium with solid BeTe from the Materials Project and solid CdTe from the Materials Project.", "In that growth, with the Fermi level at the valence-band top, the formation energies, in the order in which the donors would pin it, are 1.21 eV for interstitial Be (2+), 1.21 eV for Te on Cd (2+), 1.22 eV for interstitial Cd (2+), 1.41 eV for the Te vacancy (2+), 1.55 eV for Te on Be (2+), 3.67 eV for Be on Te (4+), 2.18 eV for Cd on Te (2+), 1.31 eV for Te on Cd (+, spin 1/2), 4.29 eV for Be on Te (3+, spin 1/2), 1.78 eV for Te on Be (+, spin 1/2), 3.90 eV for Be on Te (2+), 2.34 eV for the Te vacancy (+, spin 1/2), 2.50 eV for interstitial Cd (+, spin 1/2), 2.69 eV for interstitial Be (+, spin 1/2), 3.08 eV for Cd on Te (+, spin 1/2) and 4.47 eV for Be on Te (+, spin 1/2). Where a defect costs more at a greater charge, by these energies it never takes that charge with the Fermi level in the gap. Interstitial Be (2+) has 4 Te at 2.51 to 2.61 Å and 1 Cd at 2.96 Å.", "n-type limit: 0.87 eV, counted from the conduction-band bottom into the gap. With the Fermi level there, the Be vacancy (2−) costs nothing. This is with chemical potentials, counted from the elements at 0 K, of −0.11 eV for Cd, 0.00 eV for Be and −0.92 eV for Te, in equilibrium with elemental Be, solid BeTe from the Materials Project and solid CdTe from the Materials Project.", "In that growth, with the Fermi level at the conduction-band bottom, the formation energies, in the order in which the acceptors would pin it, are −1.75 eV for the Be vacancy (2−), −1.65 eV for the Cd vacancy (2−), 0.66 eV for the Te vacancy (3−, spin 1/2), 0.50 eV for the Te vacancy (2−), 0.37 eV for the Be vacancy (−, spin 1/2), 1.72 eV for Be on Te (3−, spin 1/2), 2.31 eV for Be on Te (4−), 0.58 eV for the Cd vacancy (−, spin 1/2), 2.35 eV for Cd on Te (4−), 1.81 eV for Cd on Te (3−, spin 1/2), 1.25 eV for Cd on Te (2−), 1.64 eV for Be on Te (2−), 1.38 eV for the Te vacancy (−, spin 1/2), 2.90 eV for interstitial Te (2−), 1.79 eV for Cd on Te (−, spin 1/2), 2.33 eV for Be on Te (−, spin 1/2) and 3.56 eV for interstitial Te (−, spin 1/2). Where a defect costs more at a greater charge, by these energies it never takes that charge with the Fermi level in the gap. Around the Be vacancy (2−), its 4 nearest Te (at first 2.46 Å away) move about 0.05 Å inwards.", "HSE06 often falls short in a gap this wide. DD-RSH-CAM, a hybrid whose exact exchange follows the crystal's screening in r²SCAN, puts the band edges 3.0 eV apart, by our DFT code and without spin–orbit coupling. With its edges in place of HSE06's, the same defects would give a p-type limit of −0.53 eV and an n-type limit of 1.07 eV. In our tests on four oxides and nitrides, published n-type limits lay within about 0.2 eV of DD-RSH-CAM's, and three p-type ones between the two hybrids'.", "Te on Cd (4+), Te on Cd (3+), Te on Be (4+), Te on Be (3+), Cd on Te (4+) and Cd on Te (3+) are left out, since each doesn't hold that charge here, and takes electrons from the valence band or from distant atoms. Whether a defect holds a charge was tested only in PBEsol or r²SCAN, so a state that is left out might be held with the Fermi level between r²SCAN's band edge and HSE06's. The p-type limit lies beyond r²SCAN's own band edge, so such a state could pin the Fermi level sooner. A hole or an electron in a wide orbital that is made of a band's own states is taken to move with that band's edge from r²SCAN to HSE06. The formation energies above include that change, which is 0.25 eV for the Cd vacancy (−, spin 1/2), 0.25 eV for the Be vacancy (−, spin 1/2) and 0.19 eV for Cd on Te (3−, spin 1/2)."]}, "run_times": {"this_property": ["Our DFT code, r²SCAN single point, 2 runs (8 atoms): 7 s (75 k-points) and 13 s (200 k-points) on 4 vCPUs (AMD EPYC).", "Our DFT code, r²SCAN single point with band energies, 3 runs (8 atoms, 75 k-points): from 10 s (bands at 9 k-points) to 19 s (bands at 49 k-points) on 4 vCPUs (AMD EPYC), summing to 39 s.", "Our DFT code, HSE06 single point with band energies (8 atoms, 75 k-points, bands at 3 k-points): 84 s on 16 vCPUs (AMD EPYC).", "Our DFT code, r²SCAN single point with band energies (8 atoms, 5×5×5 k-mesh, bands at 4 k-points): 8 s on 4 vCPUs (AMD EPYC).", "Our DFT code, r²SCAN DFPT Γ-point phonons, permittivity and Born charges with their ground state (8 atoms, 75 k-points, further k-points of its own for the field's response): 38 s on 16 vCPUs (AMD EPYC).", "pydefect, finite-size charge corrections, 85 runs: 2 to 3 s each on 4 vCPUs, summing to 3.0 min.", "Our DFT code, r²SCAN DFPT permittivity and Born charges with their ground state (8 atoms, 75 k-points, further k-points of its own for the field's response): 21 s on 16 vCPUs (AMD EPYC).", "Our DFT code, RPA@r²SCAN dielectric matrix at one q-point with its ground state (8 atoms, 4 k-points, 926 empty bands, 150 eV screening cutoff): 20 s on 16 vCPUs (AMD EPYC).", "Our DFT code, DD-RSH-CAM single point (8 atoms, 75 k-points): 44 s on 16 vCPUs (AMD EPYC).", "Our DFT code, DD-RSH-CAM's screened stand-in single point with band energies (8 atoms, 75 k-points, bands at 3 k-points): 1.7 min on 16 vCPUs (AMD EPYC).", "Its runs, timed or not, include those on the perfect crystal, and any on an element, but not those behind its hull of competing phases."]}}